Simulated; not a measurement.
{"formula": "Y6RuBr10", "space_group": "P-1", "property": "Mössbauer parameters", "of": {"nucleus": "99Ru"}, "method": {"name": "r²SCAN+rVV10", "program": "dft", "known_error": "In our tests its isomer shifts missed 11 measured ones by 0.06 mm/s on average, of a range of 1.9."}, "notes": ["The parameters are for atoms at rest. Velocities are for the γ ray of 89.4 keV. The coupling is eQVzz, for the excited level's tabulated quadrupole moment Q of +231 mb (Stone, IAEA, INDC(NDS)-0833, 2021).", "The hyperfine field rests on the calculated magnetic order, leaves out its orbital and dipolar parts, which can be as large, and isn't given as a value. In our tests on two oxides, with parallel spins, it was 0.9 and 2.9 times the measured one.", "The isomer shift is against Ru metal, from the density at the nucleus by a straight line that is fitted to the measured shifts of 11 sites. Four of those are complex ions, which we calculated in salts of our own choice. We haven't compared this nucleus's calculated couplings with measured ones.", "The gradients are those of the magnetic state, whose order, uneven filling of the orbitals or slight distortion can give a site a gradient or an asymmetry that the structure's symmetry forbids.", "The remaining notes are on the crystal's structure and ground state.", "r²SCAN+rVV10 can choose the wrong magnetic order, or give one to a crystal that really has none."], "caution": "The crystal's structure or ground state is in some doubt; see the notes after the results.", "structure": {"cell": {"a": 7.266, "b": 9.012, "c": 9.009, "alpha": 108.52, "beta": 97.18, "gamma": 106.27}, "sites": [["Y", "2i", 0.026, 0.6997, 0.9063], ["Y", "2i", 0.1221, 0.043, 0.7516], ["Y", "2i", 0.3772, 0.144, 0.1865], ["Ru", "1a", 0, 0, 0], ["Br", "2i", 0.0899, 0.3716, 0.8202], ["Br", "2i", 0.1977, 0.7297, 0.6376], ["Br", "2i", 0.2658, 0.0871, 0.4651], ["Br", "2i", 0.3671, 0.4677, 0.2792], ["Br", "2i", 0.4505, 0.8168, 0.0886]], "relaxed_in": "r²SCAN+rVV10", "starting_structure": "a calculated one from the Open Quantum Materials Database"}, "values": {"sites": {"Ru": {"isomer_shift_mm_per_s": 0.57, "quadrupole_coupling_mm_per_s": -1.65, "Vzz_1e21_V_per_m2": -21.3, "asymmetry": 0.13, "Vzz_axis": "at 84° to its shortest bond (to Y)", "contact_hyperfine_field_T": null}}}, "ground_state": {"method": "r²SCAN+rVV10", "program": "dft", "energy_above_hull_meV_per_atom": 4, "magnetic_order": "antiferromagnetic"}, "notes_on_the_results": {"notes": ["At Ru the calculation gives a contact hyperfine field of size 10.7 T.", "By Löwdin's projections, Ru's d orbitals hold 7.45 electrons, and dxy + dx²−y² − (dxz + dyz)/2 − dz² is +0.01, with z along the axis of Vzz. These counts move charge from anions to cations, so they compare only between sites with like neighbours, and to about 0.03 electron. A positive imbalance makes Vzz more positive, but uneven p orbitals, which aren't counted, often outweigh it.", "The remaining notes are on the crystal's structure and ground state.", "In r²SCAN+rVV10, a gap as narrow as this crystal's is often half the real one, or less."]}, "run_times": {"this_property": ["r²SCAN+rVV10 single point with electric field gradients (34 atoms, 48 k-points, spin-polarised): 1.8 min on 16 vCPUs (AMD EPYC).", "r²SCAN+rVV10 single point (34 atoms, 48 k-points, spin-polarised): 5.3 min on 16 vCPUs (Intel Xeon).", "Together these used 1.9 vCPU-hours."]}}